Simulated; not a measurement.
{"formula": "Cu2AuSiSe4", "space_group": "I-42m", "property": "Mössbauer parameters", "of": {"nucleus": "197Au"}, "method": {"name": "r²SCAN", "program": "dft", "known_error": "Those of linear gold(I) were 11 to 38% too small, and those of square-planar gold(III) up to 1.9 mm/s off, most of all where the measured one is near zero."}, "notes": ["Spin–orbit coupling is left out, which can move the gradients at and beside Au. In our tests it moved some heavy elements' by next to nothing, and Bi's in Bi₂Se₃ by over half."], "values": {"sites": {"Au": {"isomer_shift_mm_per_s": null, "quadrupole_splitting_mm_per_s": 1.07, "Vzz_1e21_V_per_m2": 10.1, "asymmetry": 0, "Vzz_axis": "along c"}}}, "structure": {"cell": {"a": 5.702, "c": 10.682}, "sites": [["Cu", "4d", 0, 0.5, 0.25], ["Au", "2a", 0, 0, 0], ["Si", "2b", 0, 0, 0.5], ["Se", "8i", 0.2287, 0.2287, 0.3709]], "relaxed_in": "r²SCAN", "starting_structure": "a calculated one from the Alexandria database"}, "ground_state": {"method": "r²SCAN", "program": "dft", "energy_above_hull_meV_per_atom": 57, "magnetic_order": "none"}, "notes_on_the_results": {"notes": ["The parameters are for atoms at rest. Velocities are for the γ ray of 77.3 keV. The splitting has the sign of eQVzz, for the ground level's tabulated quadrupole moment Q of +547 mb (Stone, IAEA, INDC(NDS)-0833, 2021).", "At Au the isomer shift comes out as −1.45 mm/s.", "By Löwdin's projections in the DFT code, Au's d orbitals hold 9.74 electrons, and dxy + dx²−y² − (dxz + dyz)/2 − dz² is −0.05, with z along the axis of Vzz. These counts move charge from anions to cations, so they compare only between sites with like neighbours, and to about 0.03 electron. A positive imbalance makes Vzz more positive, but uneven p orbitals, which aren't counted, often outweigh it.", "The isomer shift is against a source in Pt, from the density at the nucleus by a straight line that is fitted to the measured shifts of 12 sites. It misses those by nearly a fifth of their range, so the shift isn't given as a value."]}, "run_times": {"this_property": ["r²SCAN single point with electric field gradients (8 atoms, 2,304 k-points): 67 s on 4 vCPUs (Intel Xeon).", "r²SCAN single point with electric field gradients on a coarser k-mesh as a check (8 atoms, 1,024 k-points): 90 s on 4 vCPUs (Intel Xeon).", "r²SCAN single point (8 atoms, 600 k-points): 37 s on 4 vCPUs (AMD EPYC).", "Together these used 13 vCPU-minutes."]}}